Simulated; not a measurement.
{"formula": "Ru5Ir", "space_group": "P-62m", "property": "plasma frequency and Fermi velocity", "method": {"name": "r²SCAN", "program": "The DFT code and BoltzTraP2 26.3.1", "known_error": "In our tests on 28 metals, its plasma frequencies missed the measured ones by 13% in the median and were mostly too high, most of all in the magnets Fe and FeSn, at 1.7 and 2.6 times the measured."}, "notes": ["BoltzTraP2 interpolated the bands from 3234 irreducible k-points. The sums over the Fermi surface are at 300 K, without spin–orbit coupling. The plasma frequency is Drude's, unscreened. All electrons are taken to have one mean free path λ, which isn't calculated. Correlations that make electrons heavier are left out."], "structure": {"cell": {"a": 4.693, "c": 4.278}, "sites": [["Ru", "2c", "1/3", "2/3", 0], ["Ru", "3g", 0.3353, 0, 0.5], ["Ir", "1a", 0, 0, 0]], "relaxed_in": "r²SCAN", "starting_structure": "a calculated one from the Alexandria database"}, "values": {"plasma_frequency_eV": 7.56, "rms_fermi_velocity_1e5_m_per_s": 6.2, "resistivity_times_mean_free_path_1e-16_ohm_m2": 5.61, "lowest_plasma_frequency_eV": 7.15, "highest_plasma_frequency_eV": 8.31, "resistivity_times_mean_free_path_along_best_axis_1e-16_ohm_m2": 4.6, "resistivity_times_mean_free_path_along_worst_axis_1e-16_ohm_m2": 6.3}, "ground_state": {"method": "r²SCAN", "program": "dft", "energy_above_hull_meV_per_atom": 0, "magnetic_order": "none"}, "notes_on_the_results": {"notes": ["The plasma frequency is 7.15 eV in the ab plane and 8.31 along c, with a root mean square of 7.56. On their own k-mesh, these sums have 0.77 states per eV and atom at the Fermi level.", "The resistivity times λ is 6.30 × 10⁻¹⁶ Ω m² in the ab plane and 4.60 along c, with a harmonic mean of 5.61."]}, "run_times": {"this_property": ["r²SCAN single point with band energies, 6 runs (6 atoms, 9×9×9 k-mesh): from 12 s (bands at 84 k-points) to 37 s (bands at 320 k-points) on 4 vCPUs (AMD EPYC), summing to 2.6 min.", "r²SCAN single point with band energies, 5 runs (6 atoms, 9×9×9 k-mesh): from 10 s (bands at 528 k-points) to 19 s (bands at 1,078 k-points) on 16 vCPUs (AMD EPYC), summing to 77 s.", "BoltzTraP2, band interpolation and Boltzmann transport, 4 runs (6 atoms): from 12 s (7 bands, 84 irreducible k-points) to 27 s (8 bands, 1,280 irreducible k-points) on 4 vCPUs (Intel Xeon), summing to 73 s.", "BoltzTraP2, band interpolation and Boltzmann transport (6 atoms, 8 bands, 3,234 irreducible k-points): 81 s on 32 vCPUs (AMD EPYC).", "Together these used 79 vCPU-minutes."]}}